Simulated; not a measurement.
{"formula": "CeUN2H", "space_group": "P4/nmm", "property": "band gap", "method": {"name": "HSE06, without phonons or spin–orbit coupling", "program": "dft", "known_error": "In our tests HSE06 left no gap in two magnets that are measured to have one of about 1 eV or more."}, "notes": ["The calculation keeps the crystal's symmetry, so it could miss a gap that needs orbitals or charges to order, or atoms to pair.", "The remaining notes are on the crystal's structure and ground state.", "r²SCAN leaves the 4f electron of trivalent Ce at the Fermi level, which can make an insulator a metal. A partly filled 4f shell has several states in r²SCAN, and a calculation can end in one that is up to 0.1 eV per atom above the lowest.", "A partly filled 5f shell has several states in r²SCAN, and a calculation can end in one that is up to 0.1 eV per atom above the lowest, with another gap and another ranking of the magnetic orders. In our tests, r²SCAN's volumes for metals with moments on uranium ran from 4% too small to 7% too large. In our tests against measurement, r²SCAN bound U₂N₃ too strongly, by 0.12 to 0.15 eV per atom, though it had UN's formation energy right.", "DFT can miss strong correlation in the 5f bands of uranium, so the real states at the Fermi level may be quite different.", "r²SCAN can give a metal moments that are too large, or that the real one lacks, and can choose the wrong order."], "caution": "The crystal's structure or ground state is in some doubt; see the notes after the results.", "structure": {"origin_choice": 2, "cell": {"a": 3.485, "c": 11.278}, "sites": [["Ce", "2c", 0.25, 0.25, 0.1443], ["U", "2c", 0.25, 0.25, 0.6103], ["N", "2c", 0.25, 0.25, 0.3857], ["N", "2c", 0.25, 0.25, 0.7956], ["H", "2a", 0.75, 0.25, 0]], "relaxed_in": "r²SCAN", "starting_structure": "a calculated one from the Alexandria database"}, "values": {"band_gap_eV": 0.0}, "ground_state": {"method": "r²SCAN", "program": "dft", "energy_above_hull_meV_per_atom": 7, "band_gap_eV": 0.0, "band_gap_with_spin_orbit_eV": 0.0, "magnetic_order": "ferromagnetic", "kind_of_order_is_decided_in_this_method": false}, "notes_on_the_results": {"notes": ["Neither spin has a gap at the Fermi level in HSE06.", "The remaining notes are on the crystal's structure and ground state.", "The ground state's moments on uranium are the spins alone, without the orbital moments that spin–orbit coupling brings. The real moments on uranium, and their order, may be quite different, and in many such metals they vanish.", "The magnetic order is undecided, since the lowest states are too close to rank with confidence.", "A distortion to a lower symmetry strains the crystal by up to 1.0%, which is averaged out in the structure that is given."]}, "run_times": {"this_property": ["HSE06 single point with band energies, with its SCF unconverged, 2 runs (10 atoms, 128 k-points, bands at 4 k-points, spin-polarised): 46 s to 2.8 min each on 16 vCPUs.", "PBEsol+U single point, 3 runs (10 atoms, 18 k-points, spin-polarised): 26 s to 1.9 min each on 4 vCPUs (Intel Xeon), summing to 2.8 min.", "PBEsol+U search for the lowest filling of the orbitals (10 atoms, 18 k-points, spin-polarised, light settings): 6.2 min on 4 vCPUs (Intel Xeon).", "HSE06 single point with band energies (10 atoms, 128 k-points, bands at 4 k-points, spin-polarised): 17 min on 16 vCPUs (Intel Xeon).", "Together these used 6.0 vCPU-hours."]}}